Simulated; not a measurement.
{"formula": "GaAl3N4", "space_group": "Cm", "property": "point defect", "of": {"defect": "interstitial N"}, "method": {"name": "HSE06 supercell at one k-point, with the atoms held where r²SCAN left them after a search in PBEsol, and corrected for its size", "program": "VASP 6.6.1, with our DFT code for the band gap and the permittivities, and pydefect 0.10.1 for the correction", "known_error": "This sort of defect wasn't checked systematically, but donors' levels deeper than 0.1 eV were 0.3 eV from measured ones on average, and anion vacancies' 0.5 eV; it binds localised holes less deeply than our study in r²SCAN, by up to 2 eV in the widest gaps."}, "notes": ["Charges from +3 to −3 were calculated, in a supercell of 64 atoms whose images lie 9.7 Å apart. There, at one mean-value k-point, away from Γ, VASP relaxed 24 defect structures with PBEsol, and then, with r²SCAN, the best at each charge that the defect held. A relaxation stops, often at its first step in the second functional, once it is predicted to gain under 4 meV more in the first or 8 meV in the second, and that gain is counted. One that runs out of steps may have up to 50 meV left. The size correction (after Kumagai and Oba) uses a static permittivity of 8.1 to 9.4 by axis.", "Each charge's spin was chosen in PBEsol, at a k-point that splits degenerate levels, so a higher one may be the true one. Only its likeliest places were calculated, so a lower one may have been missed. Only the nearest neighbours are listed, so longer bonds may be left out.", "The remaining notes are on the crystal's structure and ground state.", "The gap in r²SCAN is typically 20 to 30% too narrow, by our tests."], "caution": "Some of these results are doubtful; see the notes after them.", "values": {"host_band_gap_eV": 4.89, "stable_charges": [2, 1, 0, -1], "transition_levels": [{"charges": "+2/+1", "above_valence_band_eV": 0.6, "below_conduction_band_eV": 4.29}, {"charges": "+1/0", "above_valence_band_eV": 2.14, "below_conduction_band_eV": 2.75}, {"charges": "0/-1", "above_valence_band_eV": 2.35, "below_conduction_band_eV": 2.54}]}, "structure": {"cell": {"a": 11.437, "b": 3.125, "c": 5.41, "beta": 118.23}, "sites": [["Ga", "2a", 0, 0, 0], ["Al", "2a", 0.2479, 0, 0.5825], ["Al", "2a", 0.4992, 0, 0.4999], ["Al", "2a", 0.7503, 0, 0.0836], ["N", "2a", 0.1937, 0, 0.1936], ["N", "2a", 0.4357, 0, 0.7633], ["N", "2a", 0.6886, 0, 0.6899], ["N", "2a", 0.9389, 0, 0.2791]], "relaxed_in": "r²SCAN", "starting_structure": "an ordered model of a disordered alloy, made by putting other elements into a structure from the Materials Project or the Crystallography Open Database and relaxing it with the learned potential PET-OMat"}, "ground_state": {"method": "r²SCAN", "program": "our DFT code", "energy_above_hull_meV_per_atom": 5, "magnetic_order": "none"}, "notes_on_the_results": {"notes": ["VASP then ran HSE06 on seven of the defect's structures and on the perfect cell, with the atoms held. Those are the states that were stable in r²SCAN or might become so, and the hybrid hasn't tested any other charge. The valence-band top is the perfect cell's highest level, moved by r²SCAN's step from its k-point to the true top, and the gap of 4.9 eV is HSE06's by our DFT code.", "As the Fermi level rises through the gap, the defect's charge goes from +2 to +1, then 0, then −1. (+2/+1) lies 0.60 eV above the valence-band top and 4.29 eV below the conduction-band bottom. (+1/0) lies 2.14 eV above the valence-band top and 2.75 eV below the conduction-band bottom. (0/−1) lies 2.35 eV above the valence-band top and 2.54 eV below the conduction-band bottom.", "Counting from the valence-band top, the study from r²SCAN's energies, in the same gap, has (+3/+2) at 0.20 eV; (+2/+1) at 0.66 eV; (+1/0) unsettled at 2.08 eV; (0/−1) at 2.59 eV. That study's energy at a charge of 0 isn't plain r²SCAN's, whose self-interaction tends to spread a carrier. The trapped hole's energy is taken from its orbital, as calculated in the same structure without that carrier.", "At a charge of −1, it has 1 N at 1.50 Å, and one N atom has moved 0.8 Å away from it. At a charge of 0, with one unpaired electron and 82% of the atoms' spin on two N, it has 1 N at 1.38 Å, and one N atom has moved 0.8 Å away from it. At a charge of +1, with two unpaired electrons and 81% of the atoms' spin on two N, it has 1 N at 1.30 Å. At a charge of +2, with one unpaired electron and 82% of the atoms' spin on two N, it has 1 N at 1.19 Å, and one Al atom has moved 0.7 Å away from it.", "At a charge of +1, HSE06 leaves a force of 2.1 eV/Å, net of any in the perfect cell, on an atom, so that state might gain up to some tenths of an eV by relaxing. With self-interaction taken out, the study in r²SCAN traps a hole 2.59 eV from the valence-band top, at a charge of 0. Methods can differ by half an eV or more on such a carrier, even on one structure.", "The charge 0 is stable by only 0.10 eV, which is within this method's error, so it may not be stable at all. HSE06 often makes so wide a gap too narrow, by a few tenths of an eV or, in the widest, by over 2 eV, so levels may lie further from one edge or both than is given, and one just inside the true gap may be missed.", "Another form of this crystal is 3 meV per atom lower, so this one may be unstable to a distortion that this supercell can't hold."]}, "run_times": {"this_property": ["Our DFT code, r²SCAN single point (8 atoms, 120 k-points): 4 s on 4 vCPUs (Intel Xeon 6975P-C).", "Our DFT code, HSE06 single point (8 atoms, 72 k-points): 10 s on 16 vCPUs (AMD EPYC).", "Our DFT code, r²SCAN single point with band energies (8 atoms, 243 k-points, bands at 4 k-points): 7 s on 4 vCPUs (AMD EPYC 9R45).", "Our DFT code, r²SCAN DFPT Γ-point phonons, permittivity and Born charges with their ground state (8 atoms, 120 k-points, further k-points of its own for the field's response): 43 s on 4 vCPUs (Intel Xeon Platinum 8488C).", "pydefect, finite-size charge corrections, 38 runs: 1 to 3 s each on 4 vCPUs, summing to 80 s.", "Its runs, timed or not, include those on the perfect crystal, and the semilocal search for the defect's structures."]}}